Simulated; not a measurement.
{"formula": "BaGeSiS4", "space_group": "P2_1/m", "property": "point defect", "of": {"defect": "F on S's site", "site": ["S", "4f", 0.2857, 0.5049, 0.5933]}, "method": {"name": "r²SCAN+rVV10 supercell at one k-point, searched from several starting structures in PBEsol, corrected for its size, and set against HSE06's band edges", "program": "VASP 6.6.1, with our DFT code for the band edges and the permittivity, and pydefect 0.10.1 for the correction", "known_error": "Twenty donors' levels were 0.15 eV from measured ones on average, but the seven deeper than 0.1 eV were 0.4 off and the worst 1.4; formation energies were 0.5 eV off for Schottky and Frenkel pairs, nearly all in halides, and a like calculation of neutral oxygen vacancies was 0.8 eV off."}, "notes": ["The remaining notes are on the crystal's structure and ground state.", "The gap in r²SCAN+rVV10 is typically 20 to 30% too narrow, by our tests."], "caution": "Some of these results are doubtful; see the notes after them.", "structure": {"cell": {"a": 7.4, "b": 6.544, "c": 7.726, "beta": 108.05}, "sites": [["Ba", "2e", 0.0119, 0.25, 0.2468], ["Ge", "2e", 0.4877, 0.25, 0.2361], ["Si", "2e", 0.3089, 0.25, 0.7722], ["S", "2e", 0.0718, 0.25, 0.8645], ["S", "2e", 0.585, 0.25, 0.9694], ["S", "4f", 0.2857, 0.5049, 0.5933]], "relaxed_in": "r²SCAN+rVV10", "starting_structure": "a calculated one from the Alexandria database"}, "values": {"host_band_gap_eV": 3.4, "stable_charges": [1, -1], "transition_levels": [{"charges": "+1/-1", "above_valence_band_eV": 2.04, "below_conduction_band_eV": 1.35}], "formation_energy_with_fermi_level_at_valence_band_top_eV": {"+1": -0.69, "-1": 3.4}, "formation_energy_with_fermi_level_in_mid_gap_eV": 1.01, "growth_for_these_energies": {"favours_the_defect": "most", "chemical_potentials_from_elements_at_0_K_eV": {"F": -4.18, "S": -0.63}, "in_equilibrium_with": ["the phases into which the crystal would decompose, in its place", "elemental Ge", "solid BaSi₂S₅ (structure by analogy)", "solid Ba₂SiS₄ (structure by analogy)", "solid BaSiF₆ from the Materials Project"]}}, "ground_state": {"method": "r²SCAN+rVV10", "program": "our DFT code", "energy_above_hull_meV_per_atom": 30, "magnetic_order": "none"}, "notes_on_the_results": {"notes": ["Charges from +1 to −1 were calculated, in a supercell of 56 atoms whose images lie 11.0 Å apart. There, at one k-point, VASP relaxed 13 defect structures with PBEsol, and then, with r²SCAN+rVV10, the best at each charge that the defect held. A relaxation stops, often at its first step in the second functional, once it is predicted to gain under 4 meV more in the first or 8 meV in the second, and that gain is counted. One that runs out of steps may have up to 50 meV left. The size correction (after Kumagai and Oba) uses a static permittivity of 7.6 to 13.4 by axis. Of three sites it is on the one that is lowest at a charge of +1, by 0.16 and 0.54 eV in PBEsol. Its other charges were started only there, and on another site its levels may differ.", "Aligned by the mean electrostatic potential, HSE06's valence-band top lies 0.39 eV below r²SCAN+rVV10's, and its conduction-band bottom 0.25 eV above r²SCAN+rVV10's, whose gap is 2.76 eV with the supercell's settings. Unless it is said below, a deep level stays put while those edges move, so its depth changes by that edge's shift.", "The level (+1/−1) takes more than one electron at once (negative U), and there the charge 0 lies 0.32 eV higher.", "At a charge of +1, it has 1 Si at 1.67 Å, where S had 1 Si at 2.14 Å and 1 Ge at 2.40 Å, and lies 0.5 Å off the site, and one Ge atom has moved 1.1 Å away from the defect's site. At a charge of −1, it has 1 Si at 1.73 Å, where S had 1 Si at 2.14 Å and 1 Ge at 2.40 Å, and lies 1.0 Å off the site, and one Ge atom has moved 1.6 Å off its site.", "These energies put the crystal 30 meV per atom above its competing phases, so the chemical potentials are those at which those phases coexist.", "The following capture's numbers are only for information, and aren't settled, since one of its two states is never stable. At a charge of 0 the defect can capture a hole from the valence-band top, which frees 2.36 eV. The atoms then move, by 6.4 amu^½ Å in mass-weighted distance, and give 0.91 eV to phonons, so the emission peaks at 1.45 eV. Of that relaxation, 0.20 eV is the correction for the cell's size, mostly for the ions' polarisation beyond it. The motion and its forces are only those within the cell. By the forces that set off that motion, the phonons' mean energy is 22 meV, and so the Huang–Rhys factor is 41. That makes the band 0.33 eV wide at half its height in the cold, and 0.53 eV at 300 K. The two states' parabolas cross 0.58 eV up, which is the classical barrier to capture without light. Any error in HSE06's gap passes into these energies. This capture is at the level (+1/0), 2.36 eV above the valence-band top and 1.04 eV below the conduction-band bottom. That isn't among the levels above, since the state at a charge of 0 misses being stable by 0.32 eV where it comes nearest. In that state the electron traps itself. 58% of its orbital is on one Ge, with 10% on one S nearby. The Ge's 3 bonds to S, of 2.37 to 2.55 Å, lengthen by between 0.02 and 0.73 Å.", "With the Fermi level at the valence-band top, the formation energy is 1.68 eV at a charge of 0. By these runs that charge is never stable.", "F₂ is taken as no richer than at 1000 K and 1 bar, and all else is at 0 K. With the Fermi level less than 0.69 eV above the valence-band top its energy is below zero, so it would form until it had pushed the Fermi level back.", "Only the nearest neighbours are listed, so longer bonds may be left out. HSE06 often makes so wide a gap too narrow, by a few tenths of an eV or, in the widest, by over 2 eV, so levels may lie further from one edge or both than is given, and one just inside the true gap may be missed. The edges' error also passes into the formation energies of charged states, and of those with a shallow or localised carrier."]}, "run_times": {"this_property": ["Our DFT code, r²SCAN single point (14 atoms, 24 k-points): 8 s on 4 vCPUs (Intel Xeon).", "Our DFT code, r²SCAN single point (14 atoms, 120 k-points): 7 s on 16 vCPUs (Intel Xeon).", "Our DFT code, r²SCAN single point with band energies, 2 runs (14 atoms, 24 k-points): 7 s (bands at 40 k-points) and 20 s (bands at 85 k-points) on 16 vCPUs (Intel Xeon).", "Our DFT code, r²SCAN single point with band energies, 3 runs (14 atoms): from 15 s (24 k-points, bands at 20 k-points) to 22 s (24 k-points, bands at 36 k-points) on 4 vCPUs (Intel Xeon), summing to 54 s.", "Our DFT code, HSE06 single point with band energies (14 atoms, 24 k-points, bands at 4 k-points): 6.1 min on 16 vCPUs (Intel Xeon).", "Our DFT code, r²SCAN DFPT Γ-point phonons, permittivity and Born charges with their ground state (14 atoms, 40 k-points, 144-point k-mesh for the field's response in a reduced basis): 6.1 min on 16 vCPUs (Intel Xeon).", "pydefect, finite-size charge corrections, 17 runs: 2 to 3 s each on 4 vCPUs (Intel Xeon), summing to 36 s.", "Its runs, timed or not, include those on the perfect crystal, and any on an element, but not those behind its hull of competing phases."]}}